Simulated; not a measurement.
{"formula": "Zr6In2N", "space_group": "Fm-3m", "property": "band gap", "method": {"name": "HSE06, without phonons or spin–orbit coupling", "program": "dft", "known_error": "In our tests HSE06 left no gap in two magnets that are measured to have one of about 1 eV or more."}, "notes": ["The calculation keeps the crystal's symmetry, so it could miss a gap that needs orbitals or charges to order, or atoms to pair."], "caution": "The crystal's structure or ground state is in some doubt; see the notes after the results.", "structure": {"cell": {"a": 9.006}, "sites": [["Zr", "24e", 0.2526, 0, 0], ["In", "8c", 0.25, 0.25, 0.25], ["N", "4a", 0, 0, 0]], "relaxed_in": "r²SCAN", "starting_structure": "a calculated one from the Alexandria database"}, "values": {"band_gap_eV": 0.0}, "ground_state": {"method": "r²SCAN", "program": "dft", "energy_above_hull_meV_per_atom": 79, "band_gap_eV": 0.0, "magnetic_order": "ferromagnetic", "kind_of_order_is_decided_in_this_method": false}, "notes_on_the_results": {"notes": ["It isn't counted as a half-metal in HSE06: the majority spin has a gap of 0.32 eV, but the Fermi level lies at or beyond its lower edge.", "The remaining notes are on the crystal's structure and ground state.", "The magnetic order is undecided, since the lowest states are too close to rank with confidence. DFT often gives a metal weak moments that the real one lacks, so this one's may not be real."]}, "run_times": {"this_property": ["HSE06 single point with band energies (9 atoms, 5×5×5 k-mesh, bands at 10 k-points, spin-polarised): 6.2 min on 16 vCPUs (AMD EPYC)."]}}